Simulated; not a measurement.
{"series": "The Ge–Sr system: Hall coefficients", "what_changes": "the structure, and the share of Sr where the formulas differ", "about": "These values are gathered from the members' own records, and the series may have further members that aren't given here. A pair of members is compared in the methods that have both. The methods disagree on it if two put it in opposite orders, each by more than any stated margin, and it's otherwise too close to tell if one is within that margin. Signs are counted likewise. A percentage is null where the mean size is within the margin. Agreement between methods doesn't show that they're right.", "quantities": [{"quantity": "the mean weak-field Hall coefficient at 295 K, for equal mean free paths, in 1e-10 m³/C", "methods_and_checks": ["Plane-wave PAW DFT, on perfect crystals at zero pressure, some of which may really be disordered, or stable only at another pressure or temperature. The main method is r²SCAN. Every method takes the main one's 0 K lattice. The transport is semiclassical, and the scattering isn't calculated: all states are assumed to have equal paths. The mean is a third of the Hall tensor's trace, and is negative for electrons. Our Hall coefficients missed their lab check, which was fixed beforehand for equal paths. In 15 nonmagnetic compounds at room temperature, two of them silicides and none an aluminide, the main method's differed from the measured ones by a median 59%, with one sign wrong, and 5 of 14 elements' signs were wrong too. For equal times the compounds' differed by 57%, with no sign wrong. With the phonons' own scattering they differed by 39%, with no sign wrong, in the 14 that gave a value. Most of the measurements are of films or were read off figures, and three doubtful ones were left out. Other studies of three of our worst misses, which we looked for only afterwards, differ from those used by up to tenfold and lie nearer to ours, so these figures may overstate our errors up to twofold."], "members": [{"member": "SrGe2 (P-3m1)", "note": "The mean Hall coefficient's sign depends on the scattering: r²SCAN's for equal paths is the opposite of that for equal times and the phonons' own scattering in r²SCAN, PBEsol and RPBE, and so may be wrong. In r²SCAN its bands' parts of the mean Hall coefficient for equal paths nearly cancel, so unequal scattering could change even its sign. In r²SCAN its ρλ differs 2.9-fold between directions, so a polycrystal's Hall coefficient can lie far from this mean.", "r²SCAN": -11.2, "PBEsol": -16.8, "LAK": -19.5, "HSE06": -20.0, "r²SCAN with spin–orbit coupling": -10.9}, {"member": "SrGe (Cmcm)", "note": "In r²SCAN its ρλ differs 3.6-fold between directions, so a polycrystal's Hall coefficient can lie far from this mean.", "r²SCAN": -9.59, "PBEsol": -8.42, "LAK": -11.0, "HSE06": -10.1, "r²SCAN with spin–orbit coupling": -9.44}, {"member": "Sr5Ge3 (I4/mcm)"}]}, {"quantity": "the mean weak-field Hall coefficient at 295 K, for equal relaxation times, in 1e-10 m³/C", "methods_and_checks": ["Plane-wave PAW DFT, on perfect crystals at zero pressure, some of which may really be disordered, or stable only at another pressure or temperature. The main method is r²SCAN. Every method takes the main one's 0 K lattice. The transport is semiclassical, and the scattering isn't calculated: all states are assumed to have equal times. The mean is a third of the Hall tensor's trace, and is negative for electrons. Our Hall coefficients missed their lab check, which was fixed beforehand for equal paths. In 15 nonmagnetic compounds at room temperature, two of them silicides and none an aluminide, the main method's differed from the measured ones by a median 59%, with one sign wrong, and 5 of 14 elements' signs were wrong too. For equal times the compounds' differed by 57%, with no sign wrong. With the phonons' own scattering they differed by 39%, with no sign wrong, in the 14 that gave a value. Most of the measurements are of films or were read off figures, and three doubtful ones were left out. Other studies of three of our worst misses, which we looked for only afterwards, differ from those used by up to tenfold and lie nearer to ours, so these figures may overstate our errors up to twofold."], "members": [{"member": "SrGe2 (P-3m1)", "note": "The mean Hall coefficient's sign depends on the scattering: r²SCAN's for equal paths is the opposite of that for equal times and the phonons' own scattering in r²SCAN, PBEsol and RPBE, and so may be wrong. In r²SCAN its bands' parts of the mean Hall coefficient for equal paths nearly cancel, so unequal scattering could change even its sign. In r²SCAN its ρλ differs 2.9-fold between directions, so a polycrystal's Hall coefficient can lie far from this mean.", "r²SCAN": 77.7, "PBEsol": 22.4, "LAK": 100.0, "HSE06": 77.8, "r²SCAN with spin–orbit coupling": 78.2}, {"member": "SrGe (Cmcm)", "note": "In r²SCAN its ρλ differs 3.6-fold between directions, so a polycrystal's Hall coefficient can lie far from this mean.", "r²SCAN": -1.64, "PBEsol": -1.51, "LAK": 2.8, "HSE06": -0.697, "r²SCAN with spin–orbit coupling": -1.27}, {"member": "Sr5Ge3 (I4/mcm)"}]}, {"quantity": "the mean weak-field Hall coefficient at 295 K, for the phonons' own scattering, in 1e-10 m³/C", "methods_and_checks": ["Plane-wave PAW DFT, on perfect crystals at zero pressure, some of which may really be disordered, or stable only at another pressure or temperature. The main method is r²SCAN. The linearised Boltzmann equation was solved at 295 K, at each functional's own 0 K lattice and without spin–orbit coupling, with harmonic phonons and their couplings from density-functional perturbation theory. It leaves out thermal expansion, anharmonicity, defects and all other scattering. The mean is a third of the Hall tensor's trace, and is negative for electrons. Our Hall coefficients missed their lab check, which was fixed beforehand for equal paths. In 15 nonmagnetic compounds at room temperature, two of them silicides and none an aluminide, the main method's differed from the measured ones by a median 59%, with one sign wrong, and 5 of 14 elements' signs were wrong too. For equal times the compounds' differed by 57%, with no sign wrong. With the phonons' own scattering they differed by 39%, with no sign wrong, in the 14 that gave a value. Most of the measurements are of films or were read off figures, and three doubtful ones were left out. Other studies of three of our worst misses, which we looked for only afterwards, differ from those used by up to tenfold and lie nearer to ours, so these figures may overstate our errors up to twofold."], "members": [{"member": "SrGe2 (P-3m1)", "note": "In r²SCAN its ρλ differs 2.9-fold between directions, so a polycrystal's Hall coefficient can lie far from this mean.", "r²SCAN": 132.0, "PBEsol": 36.9, "RPBE": 117.0}, {"member": "SrGe (Cmcm)", "note": "In r²SCAN its ρλ differs 3.6-fold between directions, so a polycrystal's Hall coefficient can lie far from this mean.", "r²SCAN": -5.37, "PBEsol": -1.95, "RPBE": -4.03}], "agreement": {"margin": 0.05, "all methods": {"on_each_member's_sign": {"agree": 2, "disagree": 0}, "on_each_pair's_order": {"agree": 1, "disagree": 0}}, "PBEsol against r²SCAN": {"on_each_member's_sign": {"agree": 2, "disagree": 0}, "on_each_pair's_order": {"agree": 1, "disagree": 0}, "mean_difference": -45.8, "mean_absolute_difference_as_percent_of_the_mean_size": 71.7, "mean_absolute_difference_in_changes_between_members_as_percent_of_their_mean_size": 71.7}, "RPBE against r²SCAN": {"on_each_member's_sign": {"agree": 2, "disagree": 0}, "on_each_pair's_order": {"agree": 1, "disagree": 0}, "mean_difference": -6.83, "mean_absolute_difference_as_percent_of_the_mean_size": 11.9, "mean_absolute_difference_in_changes_between_members_as_percent_of_their_mean_size": 11.9}}}, {"quantity": "the transverse magnetoresistance at 295 K, in 10 T and for a path of 10 nm, in %", "methods_and_checks": ["Plane-wave PAW DFT, on perfect crystals at zero pressure, some of which may really be disordered, or stable only at another pressure or temperature. The main method is r²SCAN. Every method takes the main one's 0 K lattice. The transport is semiclassical, and the scattering isn't calculated: all states are assumed to have equal paths. It's a mean over three axes at right angles, and has no lab check."], "members": [{"member": "SrGe2 (P-3m1)", "r²SCAN": 3.3, "PBEsol": 2.6, "LAK": 3.4, "HSE06": 3.1, "r²SCAN with spin–orbit coupling": 3.3}, {"member": "SrGe (Cmcm)", "r²SCAN": 1.1, "PBEsol": 1.2, "LAK": 1.2, "HSE06": 1.2, "r²SCAN with spin–orbit coupling": 1.4}, {"member": "Sr5Ge3 (I4/mcm)"}]}]}